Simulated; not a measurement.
{"formula": "K3Re2OBr10", "space_group": "I422", "property": "relaxed structure and formation energy", "method": {"name": "r²SCAN+rVV10", "program": "dft", "known_error": "On compounds with a large volume per atom in our tests, it missed measured formation enthalpies by 0.06 eV per atom and volumes by 1.7% on average. Its competing phases and elements may have used any of our builds. Put on one zero, their energies agreed within 0.13 meV per atom in nine of ten, but about one magnetic run in fifty ended in another state."}, "notes": ["A learned potential took the relaxation's first steps, and DFT finished it. No distortion of lower symmetry was looked for, except any that an order of spins or orbitals brings, so the crystal may be unstable against one.", "The values with spin–orbit coupling rest on a further run, with no atom moved and the spins started along c. All the others leave it out.", "The hull is built from a list of measured and predicted phases of these elements, in the same method. Most of those were relaxed by a learned potential and then loosely by DFT, which in a few left the potential's cell as it was.", "In our tests the cohesive energies of 22 transition metals missed by 0.4 eV per atom on average, and a compound carries its elements' errors in proportion.", "A label such as K1 counts that element's sites, in the structure's order.", "The formation energy is relative to bcc K, hcp Re, O₂ molecules and solid Br₂.", "Our list of phases has no other structure of this formula, so none was compared.", "Its gap is called direct or indirect in the zone of the magnetic cell, which is twice as large as the crystal's primitive cell and folds its bands.", "Without a U, the gap in r²SCAN+rVV10 of a compound with moments on an open d shell can be several times too narrow.", "The magnetic orders were compared without spin–orbit coupling, which is strong on Re, and can change which is lowest.", "r²SCAN+rVV10 can choose the wrong magnetic order, or give one to a crystal that really has none."], "caution": "Some of these results are doubtful; see the notes after them.", "values": {"formation_energy_eV_per_atom": -1.127, "energy_above_hull_meV_per_atom": 42, "cohesive_energy_eV_per_atom": 3.4, "band_gap_eV": 0.33, "gap_is_direct": false, "least_direct_gap_eV": 0.4, "density_g_per_cm3": 4.63, "volume_Å3_per_atom": 29.27, "magnetic_order": "antiferromagnetic", "kind_of_order_is_decided_in_this_method": false, "net_moment_μB_per_formula_unit": 0.0, "formation_energy_with_spin_orbit_eV_per_atom": -1.124, "band_gap_with_spin_orbit_eV": 0.3, "dimensions_of_bonding": 3, "is_polar": false, "nearest_neighbours_Å": {"Re–O": 1.82, "Re–Br": 2.51, "K–Br": 3.29}, "neighbours": {"K1": "8 Br at 3.29 Å", "K2": "12 Br (4 at 3.31, 4 at 3.57 and 4 at 4.12 Å)", "Re": "1 O at 1.82 Å and 5 Br (4 at 2.51 and 1 at 2.57 Å) [ReOBr₅ octahedron]", "O": "2 Re at 1.82 Å (180° apart)", "Br1": "1 Re at 2.57 Å and 4 K at 3.57 Å", "Br2": "1 Re at 2.51 Å and 3 K (1 at 3.29, 1 at 3.31 and 1 at 4.12 Å)"}, "shortest_distances_of_other_pairs_Å": {"Re–Re": 3.63}, "lowest_mixture_of_other_formulas": [{"formula": "K2ReBr6", "space_group": "C2/m", "share_of_atoms": 0.844, "formation_energy_eV_per_atom": -1.178, "structure_is_from": "OQMD"}, {"formula": "ReO2Br2", "space_group": "I4/mmm", "share_of_atoms": 0.156, "formation_energy_eV_per_atom": -1.123, "structure_is_from": "OQMD"}], "energy_above_that_mixture_meV_per_atom": 42}, "structure": {"cell": {"a": 7.127, "c": 18.44}, "sites": [["K", "2a", 0, 0, 0], ["K", "4d", 0, 0.5, 0.25], ["Re", "4e", 0, 0, 0.4015], ["O", "2b", 0, 0, 0.5], ["Br", "4e", 0, 0, 0.2621], ["Br", "16k", 0.1822, 0.3005, 0.396]], "relaxed_in": "r²SCAN+rVV10", "before_relaxation": {"source": "a calculated one, made by putting other elements into a structure from the Materials Project or the Crystallography Open Database and relaxing it with the learned potential PET-OMat", "space_group": "I4/mmm", "cell": {"a": 7.687, "c": 17.974}, "sites": [["K", "2a", 0, 0, 0], ["K", "4d", 0, 0.5, 0.25], ["Re", "4e", 0, 0, 0.3974], ["O", "2b", 0, 0, 0.5], ["Br", "4e", 0, 0, 0.2532], ["Br", "16m", 0.2325, 0.2325, 0.3889]]}}, "notes_on_the_results": {"notes": ["The crystal's relaxation began in space group I4/mmm with 16 atoms in the primitive cell, and didn't keep that symmetry.", "Through its 1 O and 5 Br, Re shares a corner with 1 Re (Re–O–Re 180°). That count leaves out K.", "The magnetic order is undecided, since the states that were compared may fill their orbitals differently.", "Against the structure on which the magnetic orders were first compared, the lowest one's relaxation strains the crystal by up to 4.0% and shifts atoms by up to 0.63 Å.", "The starting structure's symmetry leaves electrons in a partly filled degenerate level, so strains that split it were tried too, and led to this state."]}, "run_times": {"relaxation_and_ground_state": ["The learned potential PET-MAD, first guess at the structure, which DFT may not use (16 atoms): 11 s on 4 vCPUs (AMD EPYC).", "r²SCAN+rVV10 single point, 2 runs (16 atoms): 17 s (75 k-points, light settings) and 20 s (3×3×3 k-mesh, spin-polarised) on 4 vCPUs (Intel Xeon).", "r²SCAN+rVV10 single point, 22 runs (spin-polarised): from 8 s (16 atoms, 36 k-points, light settings) to 3.8 min (32 atoms, 64 k-points) on 16 vCPUs, summing to 18 min.", "r²SCAN+rVV10 relaxation, 12 runs (spin-polarised): from 21 s (16 atoms, 75 k-points, 6 steps) to 3.6 min (32 atoms, 3×3×3 k-mesh, 7 steps) on 16 vCPUs, summing to 15 min.", "r²SCAN+rVV10 single point, 3 runs (spin-polarised, light settings): from 14 s (16 atoms, 72 k-points) to 49 s (32 atoms, 32 k-points) on 16 vCPUs (Intel Xeon), summing to 83 s.", "r²SCAN+rVV10 single point (16 atoms, 36 k-points, spin-polarised, light settings): 55 s on 4 vCPUs (Intel Xeon).", "r²SCAN+rVV10 single point with band energies, 3 runs (32 atoms, spin-polarised): from 82 s (16 k-points, bands at 11 k-points) to 3.9 min (64 k-points, bands at 44 k-points) on 16 vCPUs (Intel Xeon), summing to 9.2 min.", "r²SCAN+rVV10+SOC single point with band energies (32 atoms, 16 k-points, bands at 11 k-points): 2.9 min on 16 vCPUs (Intel Xeon).", "Together these used 12 vCPU-hours."]}}